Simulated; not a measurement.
{"material": "amorphous Si₇₁H₂₉ at 2.209 g/cm³", "family": "covalent amorphous films", "design": {"base": "Si", "second": "H", "second_percent": 29, "third": null, "third_percent": 0, "fourth": null, "fourth_percent": 0, "packing": 101}, "nominal_atomic_percent": {"H": 29.0, "Si": 71.0}, "method": "One cell of this glass, which learned potentials quenched from the melt and DFT then relaxed. One cell's values scatter about the glass's. Springs hindered gas molecules from forming while it was hot, and where there is Si they also hinder any O from bonding to C or H. The density is an input. So fast a quench leaves far more dangling bonds than a real film has, and the composition may really crystallise or unmix. VASP then calculated the cells in r²SCAN+rVV10 at one k-point, without spin. A cell counts as relaxed if no force is over 0.15 eV/Å. A learned potential proposes how the ions follow a strain or a field, and directions in which it slides are pinned. That can leave one cell's modulus a fifth too high. The moduli are Voigt's averages, an upper bound. Neighbours are counted within 0.4 Å of the sum of their covalent radii but not across four-membered rings, and their means are over the atoms other than hydrogen. The mean bond length averages each kind of bond's median, and leaves out bonds to hydrogen. The formation energy is from the elements' crystals and molecules, whose runs had their own cutoff and k-meshes, with no correction. The electrons' responses are plain r²SCAN's. The spectrum is of independent electrons on a finer mesh, with the empty bands raised by HSE06's shift. The index is at 633 nm, from ε∞ in a finite field, with that spectrum's dispersion. A defect's absorption can pull a cell's index below √ε∞.", "check_against_measurements": {"summary": "Against measurements on deposited films, at their measured densities, this method's mean error, and its root-mean-square error in a change, were: Young's modulus 15% high and 31% (9 cases, and 4 with no value); index 31% high and 76% (10 cases, and 7 with no value); dielectric constant κ 4% low and 23% (13 cases, and 1 with no value). Over amorphous materials of all sorts, they were 1% high and 2% for 50 bond lengths, and 1% high and 13% for 53 coordination numbers. The index did no better than predicting no change. No formation energy or thermal conductivity was compared.", "properties": {"Young's modulus": {"bar": "missed, with an error in a change of 31%, against a bar of 22% and 143% for predicting no change", "least_change_taken_as_resolved": "37%"}, "dielectric constant κ": {"bar": "missed, with an error in a change of 23%, against a bar of 15% and 40% for predicting no change", "least_change_taken_as_resolved": "27%"}, "mean bond length": {"bar": "missed, with an error in a change of 2.7% among films, against a bar of 2% and 22% for predicting no change", "least_change_taken_as_resolved": "4%"}, "mean coordination number": {"bar": "missed, with an error in a change of 13% (15% among films), against a bar of 10% and 69% for predicting no change", "least_change_taken_as_resolved": "17%"}}, "failed": {"refractive index": "an error in a change of 76%, against a bar of 3.5% and 18% for predicting no change"}}, "atoms_in_the_cell": {"H": 36, "Si": 88}, "density_g_per_cm3": 2.209, "youngs_modulus_gpa": 88.792, "mean_coordination": 4.023, "mean_bond_length_angstrom": 2.331, "formation_energy_ev_per_atom": 0.249, "pressure_gpa": 4.257, "bulk_modulus_gpa": 67.838, "shear_modulus_gpa": 34.634, "hse06_gap_between_levels_at_gamma_ev": 0.218, "failures": ["It gave no response to a field. Its gap in r²SCAN is under 0.25 eV, which is too narrow for a finite field."], "structure_from_the_learned_potential": {"cubic_cell_side_angstrom": 12.353, "positions_angstrom": {"H": [[8.214, 10.079, 9.118], [9.624, 10.188, 6.896], [11.174, 5.187, 2.586], [11.368, 5.715, 0.002], [9.184, 5.137, 4.913], [10.055, 1.499, 3.507], [1.416, 7.223, 8.626], [2.873, 8.885, 10.104], [9.29, 4.115, 2.998], [0.714, 2.968, 2.917], [3.308, 6.886, 5.643], [1.161, 6.013, 6.287], [10.111, 9.97, 12.207], [2.764, 4.641, 5.108], [11.266, 12.005, 12.162], [5.767, 10.649, 8.889], [4.521, 12.231, 5.509], [4.087, 3.163, 3.796], [10.313, 6.807, 5.886], [1.649, 8.459, 5.686], [2.24, 2.494, 4.678], [0.363, 4.204, 1.347], [4.751, 10.399, 5.106], [10.517, 7.402, 9.84], [11.573, 4.798, 5.188], [12.077, 2.378, 0.326], [8.643, 0.008, 8.066], [10.659, 9.415, 9.555], [4.021, 2.143, 5.214], [5.298, 6.352, 5.703], [7.276, 12.153, 9.928], [9.913, 1.727, 11.889], [0.434, 9.484, 2.494], [2.402, 0.555, 6.218], [12.095, 7.574, 6.76], [10.378, 2.729, 1.608]], "Si": [[11.817, 12.184, 7.524], [3.55, 9.543, 11.268], [0.316, 8.836, 6.233], [5.541, 9.292, 4.523], [8.142, 7.592, 3.56], [2.829, 6.739, 8.585], [12.045, 9.648, 10.059], [7.089, 9.442, 0.469], [0.289, 0.072, 4.029], [7.547, 2.856, 10.463], [0.727, 10.244, 8.028], [3.653, 11.821, 10.719], [3.491, 1.688, 1.186], [6.989, 1.557, 0.026], [0.056, 4.979, 9.213], [10.849, 11.88, 5.392], [2.088, 10.975, 3.904], [6.606, 2.703, 2.043], [6.863, 5.032, 11.129], [3.025, 10.382, 7.629], [1.114, 5.991, 11.078], [5.356, 10.849, 1.578], [5.695, 1.002, 7.579], [10.292, 0.197, 9.252], [8.029, 4.454, 2.295], [4.644, 11.622, 8.683], [8.521, 4.554, 6.104], [1.538, 11.672, 0.543], [8.482, 0.158, 1.122], [0.202, 8.104, 11.767], [11.989, 12.149, 1.862], [9.512, 2.383, 8.96], [5.176, 6.35, 12.025], [1.525, 6.708, 3.177], [6.032, 8.238, 9.084], [5.71, 2.756, 9.083], [2.201, 6.004, 5.24], [5.398, 4.557, 7.618], [6.607, 5.758, 3.578], [5.653, 8.521, 11.323], [5.013, 6.579, 1.979], [3.416, 5.816, 10.636], [6.977, 1.262, 3.908], [10.861, 8.075, 1.127], [2.296, 8.896, 2.75], [10.276, 4.987, 11.659], [6.565, 5.974, 9.032], [11.68, 2.818, 9.622], [3.095, 4.51, 8.005], [7.75, 9.807, 4.177], [8.615, 6.032, 7.901], [10.221, 7.462, 4.56], [11.573, 6.6, 2.828], [1.471, 4.482, 0.4], [3.674, 3.516, 10.087], [5.462, 2.021, 5.5], [2.298, 2.536, 11.731], [8.834, 10.722, 12.085], [11.875, 11.861, 10.803], [1.848, 9.352, 0.49], [10.24, 1.315, 2.038], [4.362, 3.428, 2.376], [5.642, 7.716, 6.151], [1.031, 3.655, 7.497], [7.633, 12.25, 6.971], [8.215, 10.072, 6.425], [7.6, 8.08, 7.388], [1.583, 0.599, 10.632], [9.748, 2.682, 6.604], [5.022, 0.31, 0.032], [4.147, 8.374, 7.755], [3.224, 11.98, 2.143], [8.488, 11.289, 9.93], [11.35, 9.959, 2.408], [3.029, 5.356, 1.922], [8.531, 7.766, 1.252], [11.852, 3.457, 5.778], [4.58, 8.792, 2.514], [8.891, 0.929, 5.324], [0.855, 1.512, 8.457], [11.049, 9.638, 4.712], [10.347, 5.97, 9.479], [8.378, 5.645, 0.36], [3.161, 11.695, 5.768], [7.157, 11.603, 2.826], [6.299, 4.247, 5.501], [10.978, 2.754, 11.767], [0.841, 2.302, 4.241]]}}, "structure_relaxed_by_dft": {"cubic_cell_side_angstrom": 12.353, "positions_angstrom": {"H": [[8.16, 10.055, 9.158], [9.631, 10.308, 6.962], [11.185, 5.161, 2.599], [11.352, 5.753, 12.272], [9.163, 5.102, 4.866], [10.12, 1.477, 3.522], [1.385, 7.272, 8.618], [2.862, 8.915, 10.073], [9.329, 4.112, 2.942], [1.007, 3.011, 3.045], [3.412, 6.492, 5.621], [1.123, 6.002, 6.273], [10.097, 10.007, 12.265], [2.43, 4.417, 4.962], [11.2, 12.024, 12.14], [5.764, 10.652, 8.864], [4.391, 12.239, 5.632], [4.028, 3.277, 3.853], [10.346, 6.744, 5.873], [1.704, 8.4, 5.753], [2.221, 2.306, 4.994], [0.431, 4.177, 1.426], [4.934, 10.672, 5.016], [10.439, 7.422, 9.858], [11.569, 4.778, 5.127], [12.09, 2.469, 0.322], [8.557, 0.058, 8.088], [10.617, 9.419, 9.582], [4.02, 2.002, 5.075], [5.329, 6.538, 5.363], [7.261, 12.175, 9.981], [9.895, 1.79, 11.88], [0.454, 9.461, 2.445], [2.22, 0.457, 6.358], [12.096, 7.54, 6.827], [10.452, 2.736, 1.647]], "Si": [[11.813, 12.163, 7.519], [3.555, 9.557, 11.24], [0.359, 8.782, 6.281], [5.606, 9.452, 4.53], [8.168, 7.592, 3.572], [2.779, 6.716, 8.59], [12.006, 9.653, 10.09], [7.096, 9.468, 0.423], [0.31, 0.052, 3.989], [7.528, 2.834, 10.435], [0.707, 10.219, 8.073], [3.678, 11.858, 10.733], [3.514, 1.672, 1.238], [6.983, 1.6, 0.035], [0.042, 5.03, 9.155], [10.878, 11.868, 5.373], [2.118, 10.944, 3.94], [6.577, 2.746, 2.06], [6.844, 5.029, 11.102], [3.005, 10.315, 7.697], [1.085, 5.956, 11.075], [5.421, 10.854, 1.58], [5.636, 1.001, 7.548], [10.287, 0.167, 9.226], [8.048, 4.466, 2.279], [4.62, 11.61, 8.68], [8.515, 4.548, 6.083], [1.532, 11.639, 0.541], [8.487, 0.209, 1.129], [0.21, 8.089, 11.772], [11.972, 12.107, 1.835], [9.517, 2.376, 8.97], [5.173, 6.369, 12.019], [1.549, 6.709, 3.176], [6.026, 8.232, 9.041], [5.685, 2.754, 9.059], [2.145, 5.852, 5.21], [5.376, 4.584, 7.616], [6.63, 5.752, 3.587], [5.664, 8.53, 11.279], [5.059, 6.606, 1.98], [3.406, 5.807, 10.633], [7.002, 1.27, 3.916], [10.861, 8.059, 1.138], [2.323, 8.897, 2.772], [10.24, 5.007, 11.617], [6.58, 5.982, 9.013], [11.682, 2.865, 9.6], [3.073, 4.517, 8.001], [7.85, 9.832, 4.172], [8.606, 6.064, 7.843], [10.26, 7.449, 4.571], [11.59, 6.577, 2.827], [1.477, 4.47, 0.409], [3.661, 3.512, 10.079], [5.446, 2.01, 5.459], [2.333, 2.521, 11.758], [8.847, 10.787, 12.087], [11.87, 11.876, 10.812], [1.884, 9.326, 0.486], [10.274, 1.318, 2.043], [4.315, 3.454, 2.422], [5.613, 7.796, 6.082], [1.02, 3.661, 7.479], [7.598, 12.279, 6.952], [8.244, 10.113, 6.432], [7.586, 8.109, 7.33], [1.587, 0.612, 10.654], [9.742, 2.69, 6.621], [5.038, 0.322, 0.059], [4.125, 8.308, 7.733], [3.215, 11.955, 2.158], [8.468, 11.295, 9.914], [11.371, 9.924, 2.423], [3.059, 5.401, 1.876], [8.517, 7.778, 1.255], [11.827, 3.455, 5.773], [4.615, 8.805, 2.577], [8.917, 0.939, 5.331], [0.846, 1.513, 8.439], [11.13, 9.616, 4.729], [10.321, 5.993, 9.442], [8.354, 5.667, 0.339], [3.05, 11.658, 5.868], [7.202, 11.614, 2.839], [6.282, 4.245, 5.508], [10.993, 2.79, 11.736], [0.895, 2.259, 4.329]]}}, "run_times": ["melt and quenches on learned NEPs in LAMMPS, and an anneal on PET-MAD-S 1.6, 6 runs (124 to 125 atoms): 6,693 to 6,992 s each on 4 vCPUs (AMD EPYC).", "r²SCAN+rVV10 relaxation in VASP, 6 runs (124 to 125 atoms): 278 to 870 s each on 16 vCPUs (AMD EPYC, Intel Xeon).", "r²SCAN response to a field in VASP, 3 runs (124 to 125 atoms): 930 to 1,624 s each on 16 vCPUs (AMD EPYC, Intel Xeon).", "r²SCAN+rVV10 force constants in VASP, 3 runs (124 to 125 atoms): 356 to 966 s each on 16 vCPUs (AMD EPYC, Intel Xeon).", "r²SCAN+rVV10 elastic constants in VASP, 6 runs (124 to 125 atoms): 681 to 1,319 s each on 16 vCPUs (AMD EPYC, Intel Xeon).", "HSE06 levels in VASP, 4 runs (124 to 125 atoms): 91 to 138 s each on 16 vCPUs (AMD EPYC).", "r²SCAN optical spectrum in VASP, 4 runs (124 to 125 atoms): 281 to 465 s each on 16 vCPUs (AMD EPYC, Intel Xeon).", "r²SCAN response to a field in VASP, with no result: 67 s on 16 vCPUs (AMD EPYC)."]}